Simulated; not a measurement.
{"formula": "V5RhIr4", "space_group": "P4/mmm", "property": "a calculation that gave no result", "of": {"calculation": "small strains"}, "method": {"name": "small strains, for the crystal as relaxed in r²SCAN", "program": "The DFT code for the ground state"}, "notes": ["The remaining notes are on the crystal's structure and ground state.", "r²SCAN can give a metal moments that are too large, or that the real one lacks, and can choose the wrong order."], "caution": "The crystal's structure or ground state is in some doubt; see the notes after the results.", "structure": {"cell": {"a": 2.75, "c": 18.088}, "sites": [["V", "1a", 0, 0, 0], ["V", "2g", 0, 0, 0.2004], ["V", "2g", 0, 0, 0.4], ["Rh", "1d", 0.5, 0.5, 0.5], ["Ir", "2h", 0.5, 0.5, 0.0995], ["Ir", "2h", 0.5, 0.5, 0.3017]], "relaxed_in": "r²SCAN", "starting_structure": "a calculated one from the Alexandria database"}, "ground_state": {"method": "r²SCAN", "program": "dft", "energy_above_hull_meV_per_atom": 49, "magnetic_order": "ferromagnetic", "kind_of_order_is_decided_in_this_method": false}, "notes_on_the_results": {"notes": ["A strained cell's electrons did not reach self-consistency.", "The remaining notes are on the crystal's structure and ground state.", "The magnetic order is undecided, since the lowest states are too close to rank with confidence."]}, "run_times": {"this_calculation": ["r²SCAN relaxation in a fixed cell for the elastic constants, 5 runs (10 atoms, 2,304 k-points, spin-polarised): from 70 s (3 steps) to 2.5 min (5 steps) on 16 vCPUs, summing to 9.5 min.", "r²SCAN relaxation in a fixed cell for the elastic constants, 2 runs (10 atoms, 2,304 k-points, spin-polarised, 4 steps): 8.7 to 24 min each on 16 vCPUs (Intel Xeon).", "r²SCAN relaxation in a fixed cell for the elastic constants, with its SCF unconverged, 4 runs (10 atoms, 2,304 k-points, spin-polarised): 16 to 40 min each on 16 vCPUs (Intel Xeon), summing to 1.8 h.", "Together these used 40 vCPU-hours."]}}